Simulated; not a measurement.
{"formula": "TiGe", "space_group": "Cmcm", "property": "orbital make-up of the electronic states", "method": {"name": "r²SCAN, with Löwdin's projections of the states", "program": "our DFT code", "known_error": "In our tests on 61 crystals, our DFT code and VASP agreed within 0.05 eV on a centre and 1 point on a share nine times in ten, but another choice of orbitals often changes a share by 10 to 60% of itself, and typically moves a centre by 0.1 eV, or by 0.3 for an early metal's d and 0.7 for a metal's p."}, "notes": ["Our DFT code projects the states on free atoms' orbitals, made orthogonal by Löwdin's method, and our own script averages over energy, so counts and shares are approximate.", "A shell's centre is the mean energy of the middle 80% of its filled states, over all its element's atoms, and its marks are the means around their 10% and 90% points. Its count includes its share of the bonds, so a formally empty shell has one too.", "Energies are from the Fermi level, and states are counted down to −17 eV. A shell may have gaps between its marks, so its centre is a mean and needn't be a level. Weight in a distant band can pull a mark far out, and the centre too.", "Densities of states are of both spins, and are converged to about 5%, except beside narrow peaks and in dips. Those at the Fermi level are averaged over about 0.1 eV, so beside a steep edge they take in its tail.", "The rest of the states lies in shells that aren't named, such as most elements' outer s, or in no orbital, as between the atoms. Most metals' empty p shells aren't projected on, so their neighbours' counts and shares take in part of that weight."], "structure": {"cell": {"a": 3.62, "b": 9.571, "c": 3.688}, "sites": [["Ti", "4c", 0, 0.1385, 0.25], ["Ge", "4c", 0, 0.406, 0.25]], "relaxed_in": "r²SCAN", "starting_structure": "a calculated one from the Open Quantum Materials Database"}, "values": {"filled_shells": {"Ti 3d": {"electrons_per_atom": 3.0, "centre_eV": -2.02, "lower_mark_eV": -5.6, "upper_mark_eV": -0.4}, "Ge 4s": {"electrons_per_atom": 1.3, "centre_eV": -9.63, "lower_mark_eV": -12.0, "upper_mark_eV": -5.8}, "Ge 4p": {"electrons_per_atom": 3.0, "centre_eV": -3.87, "lower_mark_eV": -7.8, "upper_mark_eV": -1.8}}, "states_at_the_fermi_level_per_eV_per_atom": 0.45, "mean_states_per_eV_per_atom_in_ranges_from_the_fermi_level": {"−1.5 to 0 eV": 0.51, "−0.3 to 0 eV": 0.5, "0 to 0.3 eV": 0.46, "0 to 1.5 eV": 0.92}, "shares_at_the_fermi_level_percent": {"Ti 3d": 85, "Ge 4p": 9, "Ge 4s": 1, "the rest": 5}, "states_at_the_fermi_level_per_eV_per_atom_of_its_element": {"Ti 3d": 0.77, "Ge 4s": 0.007, "Ge 4p": 0.085}}, "ground_state": {"method": "r²SCAN", "program": "our DFT code", "energy_above_hull_meV_per_atom": 39, "magnetic_order": "none"}, "notes_on_the_results": {"notes": ["Within 1.5 eV of the Fermi level the density of states, per eV and atom and averaged over about 0.1 eV, is highest (1.67) at the upper end of that range. Within 1.5 eV of the Fermi level it is lowest (0.39) at −0.40 eV."]}, "run_times": {"this_property": ["Our DFT code, r²SCAN single point with density of states (4 atoms, 1,210 k-points, 6,498-point k-mesh for the density of states): 12 s on 16 vCPUs (AMD EPYC)."]}}